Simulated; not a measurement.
{"material": "LaRh3", "space_group": "P6_3/mmc (194)", "method": "Plane-wave PAW DFT in our DFT code, on a perfect, fully ordered crystal, which may really be disordered, or stable only at another pressure or temperature. The main method, r²SCAN, relaxed it at 0 K within its space group, and searched its primitive cell for a lower electronic or magnetic state. Its Fermi surface is in r²SCAN, PBEsol, LAK (the meta-GGA of Lebeda, Aschebrock and Kümmel), HSE06 and r²SCAN with spin–orbit coupling, all from that structure and any moments, with no further search. Spin–orbit coupling is left out unless it's named. The interpolated bands were cut into sheets at a row of energies, for a thermal mean at 295 K, and Chambers's formula was summed over the electrons' semiclassical orbits on them, without magnetic breakdown. Except in any section on phonons, the scattering isn't calculated. Every state is assumed to have either the same mean free path λ or the same relaxation time, whose size then cancels from the weak-field Hall coefficient. In r²SCAN, PBEsol, LAK, HSE06 and r²SCAN with spin–orbit coupling the sheets are the program's coarser ones, since the run with the usual ones failed. The Hall tensors for assumed scattering in r²SCAN, PBEsol, LAK, HSE06 and r²SCAN with spin–orbit coupling, at 295 K, and any bands' parts of them, come instead from further runs, in which our own code summed the weak-field limit of Chambers's formula over the sheets' triangles, with no orbits. Those sheets were cut at the usual accuracy, though in PBEsol, LAK, HSE06 and r²SCAN with spin–orbit coupling without the program's optional refinement.", "definitions": "The Hall tensor R is that of E = (R B) × J, and is negative for electrons. Its mean is a third of its trace. The Hall density is 1/|eR|, from that mean, and counts the carriers only for a single round pocket. ρλ is the resistivity times an equal path, and its mean is that of the mean conductivity. The Hall mobility is the size of the mean R over the mean resistivity, so in an anisotropic metal it mixes directions. It's left out where the anisotropy is extreme, or puts it above the mobility for every choice of axes. The ballistic conductance is per area of the named plane. x lies along a, y in the plane of a and b, and z at right angles to both.", "tests": "Our tests, as shares of a Hall tensor's largest component (or of 0.5e-10 m³/C, if that is more), for assumed scattering: in the main method, finer meshes and sheets moved about 4,000 metals' tensors at 0 K by a median 0.3%, about one in 100 by over 10%, and the worst by 56%. Our own sum over the triangles stands in for the orbits where the usual sheets failed, where ρλ differs over tenfold between directions, or where the tensors at 0 and 295 K lie very far apart. In PBEsol, VASP with BoltzTraP2 repeated 131 cells of up to 8 atoms within a median 2.5% for equal paths and 5% for equal times, though a tenth were over about 20% off, and the worst 73%. The finer settings moved the mean transverse magnetoresistance at 100 T nm by a median 0.3% of itself and up to 20%, where it's over 0.001%. HSE06's k-mesh is twice as coarse as the others', and neither it nor the phonons' meshes were tested.", "lab_check": "Our Hall coefficients missed their lab check, which was fixed beforehand for equal paths. In 15 nonmagnetic compounds at room temperature, two of them silicides and none an aluminide, the main method's differed from the measured ones by a median 59%, with one sign wrong, and 5 of 14 elements' signs were wrong too. For equal times the compounds' differed by 57%, with no sign wrong. With the phonons' own scattering they differed by 39%, with no sign wrong, in the 14 that gave a value. Most of the measurements are of films or were read off figures, and three doubtful ones were left out. Other studies of three of our worst misses, which we looked for only afterwards, differ from those used by up to tenfold and lie nearer to ours, so these figures may overstate our errors up to twofold.", "series": ["The La–Rh system: Hall coefficients"], "doubts": ["Some of these results are doubtful; see the notes after them."], "with_the_phonons'_scattering": "Its phonons weren't calculated, so its stability is unchecked too.", "Hall_coefficient_at_295_K_for_assumed_scattering_1e-10_m3_C": {"r²SCAN": {"equal_mean_free_paths": {"field along a": -2.43, "field along c": 2.72, "mean": -0.714}, "equal_relaxation_times": {"field along a": -2.26, "field along c": 1.4, "mean": -1.04}}, "PBEsol": {"equal_mean_free_paths": {"field along a": -2.48, "field along c": 2.68, "mean": -0.756}, "equal_relaxation_times": {"field along a": -2.35, "field along c": 1.17, "mean": -1.18}}, "LAK": {"equal_mean_free_paths": {"field along a": -2.27, "field along c": 2.65, "mean": -0.631}, "equal_relaxation_times": {"field along a": -2.15, "field along c": 1.53, "mean": -0.919}}, "HSE06": {"equal_mean_free_paths": {"field along a": -1.98, "field along c": 2.98, "mean": -0.331}, "equal_relaxation_times": {"field along a": -1.91, "field along c": 1.85, "mean": -0.66}}, "r²SCAN with spin–orbit coupling": {"equal_mean_free_paths": {"field along a": -3.57, "field along c": 3.01, "mean": -1.38}, "equal_relaxation_times": {"field along a": -2.45, "field along c": 1.84, "mean": -1.02}}}, "its_mean_for_equal_paths": {"sign": "All 5 methods with a value have it negative, though they share that assumption.", "range_across_methods_1e-10_m3_C": 1.05, "as_percent_of_their_mean_size": 140.0}, "from_that_mean": {"r²SCAN": {"sign": "as of electrons", "Hall_density_1e22_per_cm3": 8.74, "Hall_density_per_atom": 1.58, "Hall_mobility_for_each_nm_of_path_cm2_V_s": 0.542}, "PBEsol": {"sign": "as of electrons", "Hall_density_1e22_per_cm3": 8.26, "Hall_density_per_atom": 1.49, "Hall_mobility_for_each_nm_of_path_cm2_V_s": 0.568}, "LAK": {"sign": "as of electrons", "Hall_density_1e22_per_cm3": 9.89, "Hall_density_per_atom": 1.79, "Hall_mobility_for_each_nm_of_path_cm2_V_s": 0.483}, "HSE06": {"sign": "as of electrons", "Hall_density_1e22_per_cm3": 18.9, "Hall_density_per_atom": 3.41, "Hall_mobility_for_each_nm_of_path_cm2_V_s": 0.249}, "r²SCAN with spin–orbit coupling": {"sign": "as of electrons", "Hall_density_1e22_per_cm3": 4.53, "Hall_density_per_atom": 0.818, "Hall_mobility_for_each_nm_of_path_cm2_V_s": 0.973}}, "by_band_in_r²SCAN_for_equal_paths": {"about": "The bands near the Fermi level, upwards in energy, but for those with next to no part. Two that a screw axis sticks together on a face of the zone count as one.", "bands": [{"percent_of_the_conductivity": 3.8, "part_of_the_mean_Hall_coefficient_1e-10_m3_C": 0.906}, {"percent_of_the_conductivity": 23.0, "part_of_the_mean_Hall_coefficient_1e-10_m3_C": 0.092}, {"percent_of_the_conductivity": 21.7, "part_of_the_mean_Hall_coefficient_1e-10_m3_C": 0.385}, {"percent_of_the_conductivity": 29.2, "part_of_the_mean_Hall_coefficient_1e-10_m3_C": 0.299}, {"percent_of_the_conductivity": 22.3, "part_of_the_mean_Hall_coefficient_1e-10_m3_C": -2.4}]}, "magnetoresistance": {"about": "The rise of the resistivity in a field, in % and to no finer than 0.001, for equal paths. It depends only on the field times the path. A mean is over fields and currents along x, y and z. These values have no lab check.", "transverse_mean": {"r²SCAN": {"100 T nm": 5.0, "1000 T nm": 81.0}, "PBEsol": {"100 T nm": 5.2, "1000 T nm": 84.0}, "LAK": {"100 T nm": 4.8, "1000 T nm": 79.0}, "HSE06": {"100 T nm": 4.7, "1000 T nm": 78.0}, "r²SCAN with spin–orbit coupling": {"100 T nm": 5.6, "1000 T nm": 110.0}}, "longitudinal_mean": {"r²SCAN": {"100 T nm": 2.0, "1000 T nm": 20.0}, "PBEsol": {"100 T nm": 2.2, "1000 T nm": 21.0}, "LAK": {"100 T nm": 2.0, "1000 T nm": 20.0}, "HSE06": {"100 T nm": 1.7, "1000 T nm": 18.0}, "r²SCAN with spin–orbit coupling": {"100 T nm": 1.5, "1000 T nm": 15.0}}, "in_r²SCAN_at_100_T_nm": {"field along x": {"current along x": 1.8, "current along y": 3.1, "current along z": 7.7}, "field along y": {"current along x": 3.1, "current along y": 1.8, "current along z": 7.9}, "field along z": {"current along x": 4.1, "current along y": 4.1, "current along z": 2.4}}}, "Fermi_surface": {"r²SCAN": {"rho_lambda_1e-16_ohm_m2": {"along a": 12.5, "along c": 14.9, "mean": 13.2}, "mean_speed_1e5_m_s": 3.5, "ballistic_conductance_1e15_S_m2": {"(0001)": 0.465, "(10-10)": 0.56, "(11-20)": 0.585, "(10-11)": 0.565}}, "PBEsol": {"rho_lambda_1e-16_ohm_m2": {"along a": 12.5, "along c": 15.2, "mean": 13.3}, "mean_speed_1e5_m_s": 3.13, "ballistic_conductance_1e15_S_m2": {"(0001)": 0.462, "(10-10)": 0.559, "(11-20)": 0.582, "(10-11)": 0.562}}, "LAK": {"rho_lambda_1e-16_ohm_m2": {"along a": 12.4, "along c": 14.8, "mean": 13.1}, "mean_speed_1e5_m_s": 3.71, "ballistic_conductance_1e15_S_m2": {"(0001)": 0.468, "(10-10)": 0.563, "(11-20)": 0.589, "(10-11)": 0.57}}, "HSE06": {"rho_lambda_1e-16_ohm_m2": {"along a": 12.8, "along c": 14.3, "mean": 13.3}, "mean_speed_1e5_m_s": 4.89, "ballistic_conductance_1e15_S_m2": {"(0001)": 0.473, "(10-10)": 0.544, "(11-20)": 0.57, "(10-11)": 0.553}}, "r²SCAN with spin–orbit coupling": {"rho_lambda_1e-16_ohm_m2": {"along a": 13.0, "along c": 17.2, "mean": 14.2}, "mean_speed_1e5_m_s": 3.28, "ballistic_conductance_1e15_S_m2": {"(0001)": 0.408, "(10-10)": 0.529, "(11-20)": 0.552, "(10-11)": 0.533}}}, "at_0_K": {"Hall_coefficient_1e-10_m3_C": {"r²SCAN": {"equal_mean_free_paths": {"field along a": -3.74, "field along c": 3.13, "mean": -1.45}, "equal_relaxation_times": {"field along a": -2.52, "field along c": 1.62, "mean": -1.14}}}, "largest_change_of_a_component_with_finer_meshes_and_sheets_in_r²SCAN": {"equal_mean_free_paths": {"1e-10_m3_C": 0.008, "percent_of_the_largest_component": 0.2}, "equal_relaxation_times": {"1e-10_m3_C": 0.01, "percent_of_the_largest_component": 0.4}}}, "copper_calculated_likewise": {"Hall_coefficient_at_295_K_1e-10_m3_C": {"with_the_phonons'_scattering": {"r²SCAN": -0.399, "PBEsol": -0.389, "RPBE": -0.477}, "equal_mean_free_paths": {"r²SCAN": -0.357, "PBEsol": -0.358, "LAK": -0.35, "HSE06": -0.375}, "equal_relaxation_times": {"r²SCAN": -0.452, "PBEsol": -0.453, "LAK": -0.444, "HSE06": -0.472}}, "transverse_magnetoresistance_at_100_T_nm_percent": {"r²SCAN": 0.027, "PBEsol": 0.027, "LAK": 0.027, "HSE06": 0.028}}, "structure_in_r²SCAN": {"conventional_cell": {"lengths_A": [5.3182, 5.3182, 17.7043], "angles_deg": [90.0, 90.0, 120.0]}, "primitive_vectors_A": [[5.3182, 0.0, 0.0], [-2.6591, 4.6057, 0.0], [0.0, 0.0, 17.7043]], "fractional_sites": [["La", 0.3333, 0.6667, 0.25], ["La", 0.6667, 0.3333, 0.75], ["La", 0.3333, 0.6667, 0.0428], ["La", 0.6667, 0.3333, 0.5428], ["La", 0.6667, 0.3333, 0.9572], ["La", 0.3333, 0.6667, 0.4572], ["Rh", 0.0, 0.0, 0.0], ["Rh", 0.0, 0.0, 0.5], ["Rh", 0.0, 0.0, 0.25], ["Rh", 0.0, 0.0, 0.75], ["Rh", 0.3333, 0.6667, 0.75], ["Rh", 0.6667, 0.3333, 0.25], ["Rh", 0.1665, 0.333, 0.6286], ["Rh", 0.667, 0.8335, 0.6286], ["Rh", 0.1665, 0.8335, 0.6286], ["Rh", 0.8335, 0.667, 0.1286], ["Rh", 0.333, 0.1665, 0.1286], ["Rh", 0.8335, 0.1665, 0.1286], ["Rh", 0.333, 0.1665, 0.3714], ["Rh", 0.8335, 0.667, 0.3714], ["Rh", 0.8335, 0.1665, 0.3714], ["Rh", 0.667, 0.8335, 0.8714], ["Rh", 0.1665, 0.333, 0.8714], ["Rh", 0.1665, 0.8335, 0.8714]]}, "notes_on_the_results": {"doubts": ["In HSE06 the program warned of a possible lower state, with a gap or unpaired spins, though true metals can get that warning too. None was searched for.", "In r²SCAN its bands' parts of the mean Hall coefficient for equal paths nearly cancel, so unequal scattering could change even its sign."]}, "run_times": ["r²SCAN relaxation of the crystal, with a search for lower electronic states, in our DFT code (24 atoms): 776 s on 32 vCPUs (Intel Xeon).", "r²SCAN Fermi sheets at 295 K, with their orbits in a magnetic field, in our DFT code, in which at least one calculation stopped for want of memory: 483 s on 16 vCPUs (AMD EPYC 9755).", "r²SCAN Fermi sheets at 295 K, with their orbits in a magnetic field, in our DFT code (24 atoms): 329 s on 16 vCPUs (AMD EPYC).", "r²SCAN Fermi sheets at 0 K, with their orbits in a magnetic field, in our DFT code, 2 runs (24 atoms): 148 to 181 s each on 16 vCPUs (AMD EPYC, Intel Xeon).", "PBEsol Fermi sheets at 295 K, with their orbits in a magnetic field, in our DFT code, in which at least one calculation stopped for want of memory: 278 s on 16 vCPUs (AMD EPYC).", "PBEsol Fermi sheets at 295 K, with their orbits in a magnetic field, in our DFT code (24 atoms): 368 s on 16 vCPUs (AMD EPYC).", "LAK Fermi sheets at 295 K, with their orbits in a magnetic field, in our DFT code, in which at least one calculation stopped for want of memory: 1,081 s on 16 vCPUs (Intel Xeon).", "LAK Fermi sheets at 295 K, with their orbits in a magnetic field, in our DFT code (24 atoms): 640 s on 16 vCPUs (Intel Xeon).", "HSE06 Fermi sheets at 295 K, with their orbits in a magnetic field, in our DFT code, in which at least one calculation stopped for want of memory: 468 s on 16 vCPUs (Intel Xeon).", "HSE06 Fermi sheets at 295 K, with their orbits in a magnetic field, in our DFT code (24 atoms): 451 s on 16 vCPUs (AMD EPYC).", "r²SCAN with spin–orbit coupling Fermi sheets at 295 K, with their orbits in a magnetic field, in our DFT code, in which at least one calculation stopped for want of memory, 2 runs: 533 to 1,465 s each on 16 vCPUs (Intel Xeon).", "r²SCAN with spin–orbit coupling Fermi sheets at 295 K, with their orbits in a magnetic field, in our DFT code (24 atoms): 239 s on 32 vCPUs (AMD EPYC).", "r²SCAN Fermi sheets at 295 K, for the sum over their triangles, in our DFT code, in which at least one calculation stopped for want of memory: 637 s on 16 vCPUs (Intel Xeon).", "r²SCAN Fermi sheets at 295 K, for the sum over their triangles, in our DFT code (24 atoms): 881 s on 32 vCPUs (AMD EPYC).", "PBEsol Fermi sheets at 295 K, for the sum over their triangles, in our DFT code, in which at least one calculation stopped for want of memory: 671 s on 16 vCPUs (Intel Xeon).", "PBEsol Fermi sheets at 295 K, for the sum over their triangles, in our DFT code (24 atoms): 224 s on 32 vCPUs (Intel Xeon).", "LAK Fermi sheets at 295 K, for the sum over their triangles, in our DFT code, in which at least one calculation stopped for want of memory: 203 s on 16 vCPUs (AMD EPYC).", "LAK Fermi sheets at 295 K, for the sum over their triangles, in our DFT code (24 atoms): 143 s on 32 vCPUs (AMD EPYC).", "HSE06 Fermi sheets at 295 K, for the sum over their triangles, in our DFT code, in which at least one calculation stopped for want of memory: 263 s on 16 vCPUs (AMD EPYC).", "HSE06 Fermi sheets at 295 K, for the sum over their triangles, in our DFT code (24 atoms): 217 s on 32 vCPUs (AMD EPYC).", "r²SCAN with spin–orbit coupling Fermi sheets at 295 K, for the sum over their triangles, in our DFT code, in which at least one calculation stopped for want of memory: 682 s on 16 vCPUs (AMD EPYC).", "r²SCAN with spin–orbit coupling Fermi sheets at 295 K, for the sum over their triangles, in our DFT code, in which at least one calculation stopped for want of memory: 333 s on 32 vCPUs (AMD EPYC).", "r²SCAN with spin–orbit coupling Fermi sheets at 295 K, for the sum over their triangles, in our DFT code (24 atoms): 414 s on 32 vCPUs (AMD EPYC)."]}